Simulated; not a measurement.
{"formula": "MgTiSiO5", "space_group": "Cc", "property": "effective masses", "method": {"name": "r²SCAN without spin–orbit coupling or phonons, as the bare bands' conductivity masses, averaged over each edge's carriers at 300 K", "program": "The DFT code and BoltzTraP2 26.3.1"}, "notes": ["A carrier's mass is the harmonic mean over directions.", "The distance to the next band is the least at one k-point, among the states within 0.1 eV of the edge.", "Coordinates of k are in the reciprocal axes of the conventional cell.", "The remaining notes are on the crystal's structure and ground state.", "In a wide-gap oxide of Ti, V, Nb, Ta, Mo or W, the gap in r²SCAN is typically 0 to 15% below the measured edge of absorption, by our tests."], "caution": "Some of these results are doubtful; see the notes after them.", "structure": {"cell": {"a": 6.817, "b": 8.139, "c": 7.076, "beta": 115.12}, "sites": [["Mg", "4a", 0, 0.1771, 0], ["Ti", "4a", 0.0669, 0.5108, 0.3017], ["Si", "4a", 0.0835, 0.1583, 0.5641], ["O", "4a", 0.0647, 0.415, 0.0656], ["O", "4a", 0.1727, 0.2883, 0.4446], ["O", "4a", 0.2487, 0.0078, 0.681], ["O", "4a", 0.3795, 0.447, 0.901], ["O", "4a", 0.5221, 0.2451, 0.2336]], "relaxed_in": "r²SCAN", "starting_structure": "a calculated one from the Materials Project"}, "values": {"electron_mass_mₑ": 3.1, "electron_masses_by_direction_mₑ": {"at 10° from c": 1.4, "at 10° from the normal to the bc plane": 8.0, "along b": 9.4}, "electron_density_of_states_mass_mₑ": 4.2, "effective_density_of_conduction_states_at_300_K_per_cm3": 2.1e+20, "conduction_bottom_at": "Γ", "distance_to_the_next_conduction_band_eV": 0.08, "hole_mass_mₑ": 5.0, "hole_masses_by_direction_mₑ": {"normal to the bc plane": 2.7, "along c": 8.1, "along b": 10}, "hole_density_of_states_mass_mₑ": 11, "effective_density_of_valence_states_at_300_K_per_cm3": 9e+20, "valence_top_at": "near k = (0.31, 0.06, −0.01)", "distance_to_the_next_valence_band_eV": 0.0}, "ground_state": {"method": "r²SCAN", "program": "dft", "energy_above_hull_meV_per_atom": 62, "magnetic_order": "none"}, "notes_on_the_results": {"notes": ["The remaining notes are on the crystal's structure and ground state.", "The crystal's relaxation moved far from the starting structure."], "on_the_method": {"known_error": "We have no test on bands as narrow as its electrons' and holes', whose masses depend strongly on the functional, and whose real carriers often hop as small polarons."}}, "run_times": {"this_property": ["r²SCAN single point with band energies, 5 runs (16 atoms, 63 k-points): from 13 s (bands at 259 k-points) to 34 s (bands at 294 k-points) on 16 vCPUs, summing to 98 s.", "r²SCAN single point with band energies (16 atoms, 63 k-points, bands at 1 k-point): 21 s on 4 vCPUs (Intel Xeon).", "BoltzTraP2, band interpolation and Boltzmann transport (16 atoms, 8 bands, 606 irreducible k-points): 10 s on 4 vCPUs (AMD EPYC).", "Together these used 28 vCPU-minutes."]}}